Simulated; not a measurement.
{"formula": "Bi(HSeO3)(SeO3)", "space_group": "Cmc2_1", "property": "electronic permittivity and Born charges", "method": {"name": "HSE06 perturbation theory, with the ions held, on the structure from r²SCAN+rVV10", "program": "dft", "known_error": "In our tests of HSE06 on 19 crystals without moments, the electronic permittivity was typically 2% from the measured one, and at worst 35% too low, but no tested crystal was molecular or hydrogen-bonded."}, "notes": ["The indices and the reflectance, at normal incidence, hold well below the gap and above the vibrations, and the polarisability is by Clausius and Mossotti's relation. A single permittivity is a mean over directions, and the single index and the reflectance follow from the mean electronic permittivity. The principal indices are listed lowest first, and the birefringence is their spread.", "Tensors have x along a and y in the plane of a and b, and a Born tensor is that of the atom at its site's listed position, with a row for each direction of the field. An element's sites are numbered in the structure's order.", "The structure's stability wasn't tested in HSE06.", "The values leave out spin–orbit coupling.", "The remaining notes are on the crystal's structure and ground state.", "Without spin–orbit coupling, a wide gap in r²SCAN+rVV10 of an oxide of Bi is typically within about 10% of the measured edge of absorption.", "With spin–orbit coupling a gap in r²SCAN+rVV10 is usually too narrow, so it needn't be nearer the real one than the gap without."], "caution": "The crystal's structure or ground state is in some doubt; see the notes after the results.", "structure": {"cell": {"a": 5.704, "b": 6.706, "c": 17.17}, "sites": [["Bi", "4a", 0, -0.0634, 0], ["H", "4a", 0, 0.2844, 0.2859], ["Se", "4a", 0, 0.3576, 0.1072], ["Se", "4a", 0, 0.5528, 0.3684], ["O", "4a", 0, 0.2602, 0.0119], ["O", "4a", 0, 0.4268, 0.2756], ["O", "8b", 0.2289, 0.4317, 0.4084], ["O", "8b", 0.2296, 0.4848, 0.5952]], "relaxed_in": "r²SCAN+rVV10", "starting_structure": "a calculated one from the Materials Cloud three-dimensional crystals database, as copied in the data set Massive Atomic Diversity"}, "values": {"electronic_permittivity": 3.19, "refractive_index": 1.79, "principal_refractive_indices": [1.685, 1.746, 1.917], "birefringence": 0.232, "reflectance_below_the_gap": 0.08, "electronic_polarisability_Å3_per_formula_unit": 16.5, "electronic_permittivity_tensor": [[3.68, 0, 0], [0, 3.05, 0], [0, 0, 2.84]], "born_charges_e": [{"site": "Bi", "mean": 4.22, "tensor": [[5.81, 0, 0], [0, 3.97, -0.29], [0, 0.21, 2.87]]}, {"site": "H", "mean": 0.36, "tensor": [[0.44, 0, 0], [0, 0.29, -0.01], [0, 0.11, 0.35]]}, {"site": "Se1", "mean": 3.1, "tensor": [[4.11, 0, 0], [0, 2.94, 0.83], [0, -0.03, 2.24]]}, {"site": "Se2", "mean": 2.85, "tensor": [[3.57, 0, 0], [0, 1.92, 0.42], [0, 0.27, 3.05]]}, {"site": "O1", "mean": -1.95, "tensor": [[-1.55, 0, 0], [0, -2.64, -1.06], [0, -0.31, -1.65]]}, {"site": "O2", "mean": -1.21, "tensor": [[-0.79, 0, 0], [0, -0.76, -0.34], [0, -1.09, -2.07]]}, {"site": "O3", "mean": -1.79, "tensor": [[-2.75, 0.46, -1.23], [-0.08, -1.28, -0.05], [-0.84, 0.2, -1.34]]}, {"site": "O4", "mean": -1.89, "tensor": [[-3.04, 0.93, 1.22], [0.8, -1.57, -0.29], [0.37, 0.03, -1.06]]}]}, "ground_state": {"method": "r²SCAN+rVV10", "program": "dft", "energy_above_hull_meV_per_atom": 49, "magnetic_order": "none"}, "notes_on_the_results": {"notes": ["Light that passes straight through the layers has indices of 1.746 and 1.917, which differ by 0.171.", "The remaining notes are on the crystal's structure and ground state.", "The crystal's relaxation moved far from the starting structure.", "Another structure of this formula, in space group Cc, lies 22 meV per atom below the crystal."]}, "run_times": {"this_property": ["HSE06 single point (20 atoms, 15 k-points): 56 s on 16 vCPUs (Intel Xeon).", "HSE06 DFPT permittivity and Born charges with their ground state (20 atoms, 15 k-points, further k-points of its own for the field's response): 71 s on 16 vCPUs (AMD EPYC).", "Together these used 34 vCPU-minutes."]}}